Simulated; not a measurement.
{"formula": "Ni4Nb2O9", "space_group": "Pbcn", "property": "dielectric response", "method": {"name": "r²SCAN+U (U = 2.4 eV on Ni) finite displacements for the vibrations and the Born charges, by forces and Berry phases, and HSE06 perturbation theory for the electronic permittivity, at 0 K, in its magnetic order", "program": "dft", "known_error": "In our tests of this method on magnetic insulators in which HSE06 gave a value, most of them with a U, the electronic permittivity was typically 5% from the measured one (12 crystals, whose mean errors reached 10%), and the static one typically 7% (15, many measured at room temperature, whose mean errors reached 21%)."}, "notes": ["Perturbation theory here doesn't take r²SCAN with spin, so the electronic permittivity is HSE06's, on the same structure.", "The indices and the reflectance, at normal incidence, hold well below the gap and above the vibrations, and the polarisability is by Clausius and Mossotti's relation. A single permittivity is a mean over directions, and the single index and the reflectance follow from the mean electronic permittivity. The principal indices are listed lowest first, and the birefringence is their spread.", "Tensors have x along a and y in the plane of a and b, and a Born tensor is that of the atom at its site's listed position, with a row for each direction of the field. An element's sites are numbered in the structure's order.", "The listed frequencies are harmonic, at Γ and transverse, with each degenerate set given once. Stability away from Γ wasn't calculated.", "The remaining notes are on the crystal's structure and ground state.", "In our tests on oxides of divalent Mn or Ni, the gap in r²SCAN with a U was mostly too narrow, by up to 1.8 eV.", "r²SCAN+U can choose the wrong magnetic order, or give one to a crystal that really has none."], "structure": {"cell": {"a": 8.734, "b": 5.078, "c": 14.343}, "sites": [["Ni", "8d", 0.1638, -0.004, 0.187], ["Ni", "8d", 0.1649, 0.0067, 0.502], ["Nb", "8d", 0.0303, 0.5041, 0.8551], ["O", "4c", 0, 0.785, 0.25], ["O", "8d", 0.0048, 0.1652, 0.0856], ["O", "8d", 0.1491, 0.348, 0.2512], ["O", "8d", 0.1654, 0.3338, 0.5967], ["O", "8d", 0.1698, 0.3288, 0.9274]], "relaxed_in": "r²SCAN+U (U = 2.4 eV on Ni)", "starting_structure": "a measured one from the Crystallography Open Database"}, "values": {"static_permittivity": 14.6, "electronic_permittivity": 4.83, "ionic_permittivity": 9.81, "refractive_index": 2.2, "principal_refractive_indices": [2.165, 2.2, 2.23], "birefringence": 0.064, "reflectance_below_the_gap": 0.14, "electronic_polarisability_Å3_per_formula_unit": 21.3, "static_permittivity_tensor": [[12.8, 0, 0], [0, 13.2, 0], [0, 0, 18.0]], "electronic_permittivity_tensor": [[4.69, 0, 0], [0, 4.84, 0], [0, 0, 4.97]], "born_charges_e": [{"site": "Ni1", "mean": 2.14, "tensor": [[2.3, -0.04, 0], [0.15, 2.35, -0.09], [0.07, 0.01, 1.77]]}, {"site": "Ni2", "mean": 2.45, "tensor": [[2.22, 0.1, 0.03], [-0.15, 2.3, -0.03], [0.01, -0.01, 2.82]]}, {"site": "Nb", "mean": 5.83, "tensor": [[5.42, -0.04, -0.48], [0.36, 5.84, 0], [-0.11, -0.19, 6.22]]}, {"site": "O1", "mean": -2.29, "tensor": [[-1.56, 0, 0.41], [0, -2.72, 0], [0.13, 0, -2.59]]}, {"site": "O2", "mean": -2.34, "tensor": [[-1.68, 0.6, 0.03], [0.39, -3.18, -1.01], [0.07, -1.17, -2.17]]}, {"site": "O3", "mean": -2.31, "tensor": [[-2.2, 0.53, 0.81], [0.51, -1.86, -0.45], [0.62, -0.47, -2.87]]}, {"site": "O4", "mean": -2.41, "tensor": [[-2.88, 0.54, 0.56], [0.63, -2.21, -0.32], [0.63, -0.29, -2.15]]}, {"site": "O5", "mean": -2.2, "tensor": [[-2.39, 0.74, -1.14], [0.63, -1.88, 0.71], [-1.32, 1.01, -2.33]]}], "infrared_active_frequencies_cm-1": [72, 107, 125, 136, 146, 151, 154, 161, 169, 169, 182, 184, 198, 212, 218, 219, 224, 237, 245, 257, 258, 263, 269, 269, 277, 284, 296, 299, 308, 327, 328, 337, 342, 357, 358, 363, 365, 372, 384, 394, 396, 405, 405, 410, 424, 424, 450, 451, 454, 468, 479, 521, 526, 534, 567, 567, 589, 639, 650, 656, 700, 717, 786, 822, 855], "permittivity_that_each_adds": [0.04, 0.02, 0.1, 0.04, 0.1, 0.16, 0.03, 0.11, 0.01, 0.15, 0.05, 0.13, 0.11, 0.02, 0.35, 0.13, 0.14, 0.01, 0.03, 0.07, 0.27, 0.02, 1.8, 0.08, 0.0, 0.36, 0.07, 0.19, 0.1, 0.08, 0.0, 0.03, 0.1, 0.38, 0.0, 0.3, 0.21, 0.38, 0.03, 0.43, 0.0, 0.05, 0.57, 0.01, 0.03, 0.04, 0.12, 0.32, 0.51, 0.07, 0.06, 0.25, 0.0, 0.24, 0.0, 0.0, 0.06, 0.44, 0.08, 0.07, 0.03, 0.1, 0.11, 0.06, 0.02], "other_optical_frequencies_cm-1": [80, 83, 84, 114, 125, 126, 129, 136, 137, 139, 140, 148, 150, 153, 159, 159, 162, 162, 173, 180, 190, 191, 203, 205, 209, 212, 212, 215, 215, 217, 221, 224, 234, 234, 239, 246, 249, 259, 266, 270, 271, 271, 278, 288, 289, 293, 295, 300, 302, 302, 305, 307, 312, 318, 320, 322, 324, 331, 339, 340, 343, 347, 355, 372, 377, 378, 390, 391, 394, 396, 401, 402, 407, 410, 416, 417, 420, 421, 427, 443, 447, 450, 451, 455, 463, 464, 465, 485, 498, 501, 518, 528, 532, 562, 562, 567, 580, 602, 625, 640, 641, 660, 667, 679, 683, 697, 740, 786, 811, 811, 827, 828], "highest_polar_longitudinal_frequency_cm-1": 868}, "ground_state": {"method": "r²SCAN+U", "program": "dft", "energy_above_hull_meV_per_atom": 12, "magnetic_order": "ferrimagnetic"}, "notes_on_the_results": {"notes": ["Of the 9.81 that the ions add to the mean permittivity, 1.80 comes from the vibration at 269 cm⁻¹ (kinetic energy 58% O and 38% Ni). The lowest vibration that adds 0.1 or more is at 125 cm⁻¹ (58% Nb, 28% Ni and 13% O), and adds 0.10. The polar vibrations' mean frequency, weighted by what each adds and taken over inverse squares, is 284 cm⁻¹. That leaves out those under 125 cm⁻¹, which together add only 0.06.", "The lowest optical vibration's kinetic energy is 42% Ni, 40% Nb and 18% O, and the highest one's 88% O and 11% Nb.", "The structure's symmetry forbids piezoelectricity.", "A comparison in PBEsol, with a U of 6.2 eV on Ni, on the crystal relaxed again, gave no result. One of its runs stopped before its end. That relaxation, and any run in PBEsol with phonons or Berry phases, count in this record's times, but not in its values.", "The remaining notes are on the crystal's structure and ground state.", "Its opposed Ni moments are equal, as in an antiferromagnet, and it counts as ferrimagnetic only because no symmetry relates their sites."]}, "run_times": {"this_property": ["r²SCAN+U finite-difference Γ-point phonons with their ground state (60 atoms, 30 k-points, spin-polarised): 2.4 h on 16 vCPUs (AMD EPYC).", "r²SCAN+U single point with Berry-phase polarisation, 46 runs (60 atoms, 48 k-points, spin-polarised): 12 to 37 min each on 16 vCPUs (AMD EPYC), summing to 16 h.", "HSE06 single point (60 atoms, 8 k-points, spin-polarised): 2.7 min on 16 vCPUs (AMD EPYC).", "HSE06 DFPT permittivity and Born charges with their ground state (60 atoms, 8 k-points, spin-polarised): 98 min on 32 vCPUs (AMD EPYC).", "PBEsol+U single point (60 atoms, 16 k-points, spin-polarised): 1.7 min on 4 vCPUs (Intel Xeon).", "PBEsol+U single point (60 atoms, 60 k-points, spin-polarised): 51 s on 16 vCPUs (AMD EPYC).", "PBEsol+U relaxation (60 atoms, 16 k-points, spin-polarised, 5 steps): 28 s on 16 vCPUs (AMD EPYC).", "PBEsol+U single point with band energies, 2 runs (60 atoms, 60 k-points, spin-polarised): 5 s (bands at 30 k-points) and 5 s (bands at 48 k-points) on one H100 GPU.", "PBEsol+U DFPT Γ-point phonons, permittivity and Born charges with their ground state, unfinished (60 atoms, 30 k-points, spin-polarised): 75 min on 32 vCPUs (AMD EPYC).", "Together these used 386 vCPU-hours and 10 s of an H100."]}}